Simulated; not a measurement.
{"formula": "HfO2", "space_group": "Pmn2_1", "property": "lattice thermal conductivity", "of": {"temperature_K": 300}, "method": {"name": "the phonons' Boltzmann equation with three-phonon, four-phonon and isotope scattering, and wave-like tunnelling between branches, on forces from r²SCAN", "program": "The DFT code, phono3py 4.13 and FourPhonon 1.3, with our own scripts for the force constants", "known_error": "In our test of r²SCAN near 300 K on 44 crystals that are bonded in three dimensions, it lay typically 13% above single crystals' measured values and 50% above polycrystals', and one in ten was off by a factor of 2."}, "notes": ["The conductivity is a mean over directions, for the perfect lattice as it is at 0 K, whether or not that survives to this temperature.", "The force constants were fitted to the forces in 244 randomly displaced supercells, with Born charges found by perturbation theory with r²SCAN.", "The strongest bonds set the cubic forces' share, which says little of a loosely held atom.", "The carriers' medians are weighted by the heat that each mode carries, and that of the free path needn't be the product of the other two. These medians follow whichever modes still carry the heat, so more scattering can raise them.", "Branches are counted from the lowest at each wavevector.", "The phonons' mesh has 2,145 wavevectors, and a listed mode's share of the heat is that of all its equivalent wavevectors together. The modes nearest Γ also stand for the longer waves that the mesh misses, so their shares, and those of the lowest frequencies, depend on the mesh.", "Tunnelling between branches is in the conductivity, and is left out of the shares of the heat and of the medians.", "Wavevectors q are in the reciprocal axes of the conventional cell.", "The values leave out spin–orbit coupling.", "The remaining notes are on the crystal's structure and ground state.", "The gap in r²SCAN is typically 20 to 30% too narrow, by our tests."], "values": {"conductivity_W_per_m_K": 13, "conductivity_by_axis_W_per_m_K": {"a": 15, "b": 10, "c": 15}, "isotopically_pure_conductivity_W_per_m_K": 13, "conductivity_in_100_nm_grains_W_per_m_K": 7.7, "conductivity_by_axis_within_one_100_nm_grain_W_per_m_K": {"a": 8.4, "b": 6.4, "c": 8.4}, "frequency_below_which_heat_is_carried_in_100_nm_grains_cm-1": {"50%": 118, "90%": 374}, "percent_of_heat_by_the_lowest_three_branches_in_100_nm_grains": 57, "lattice_thermal_diffusivity_mm2_per_s": 4.7, "isochoric_heat_capacity_MJ_per_m3_K": 2.81, "heat_carriers": {"median_free_path_nm": 52, "median_speed_km_per_s": 3.3, "median_lifetime_ps": 14, "percent_of_heat_capacity_that_carries_half_the_heat": 0.84}, "frequency_below_which_heat_is_carried_cm-1": {"50%": 70, "90%": 290}, "percent_of_heat_by_frequency_cm-1": {"0 to 50": 35, "50 to 100": 31, "100 to 150": 15, "150 to 200": 6, "200 to 250": 1, "250 to 300": 3, "300 to 350": 2, "350 to 400": 2, "over 400": 5}, "percent_of_heat_by_branch": {"1": 18, "2": 31, "3": 25, "4": 8, "5": 4, "6": 1, "7 to 18": 13}, "modes_that_carry_the_most_heat": [{"branch": 2, "at": "q = (1/15, 0, 0)", "equivalent_wavevectors": 2, "frequency_cm-1": 26, "speed_km_per_s": 3.8, "lifetime_ps": 480, "percent_of_heat": 5.8}, {"branch": 2, "at": "q = (0, 0, 1/13)", "equivalent_wavevectors": 2, "frequency_cm-1": 27, "speed_km_per_s": 3.8, "lifetime_ps": 400, "percent_of_heat": 5.0}, {"branch": 3, "at": "q = (1/15, 0, 1/13)", "equivalent_wavevectors": 4, "frequency_cm-1": 63, "speed_km_per_s": 6.5, "lifetime_ps": 50, "percent_of_heat": 3.1}, {"branch": 2, "at": "q = (1/15, 1/11, 0)", "equivalent_wavevectors": 4, "frequency_cm-1": 31, "speed_km_per_s": 3.5, "lifetime_ps": 140, "percent_of_heat": 2.4}, {"branch": 3, "at": "q = (1/15, 0, 0)", "equivalent_wavevectors": 2, "frequency_cm-1": 40, "speed_km_per_s": 6.1, "lifetime_ps": 70, "percent_of_heat": 2.1}, {"branch": 3, "at": "q = (0, 0, 1/13)", "equivalent_wavevectors": 2, "frequency_cm-1": 40, "speed_km_per_s": 5.7, "lifetime_ps": 67, "percent_of_heat": 2.0}, {"branch": 3, "at": "q = (1/15, 1/11, 1/13)", "equivalent_wavevectors": 8, "frequency_cm-1": 69, "speed_km_per_s": 6.0, "lifetime_ps": 20, "percent_of_heat": 1.8}, {"branch": 1, "at": "q = (1/15, 1/11, 0)", "equivalent_wavevectors": 4, "frequency_cm-1": 30, "speed_km_per_s": 3.3, "lifetime_ps": 110, "percent_of_heat": 1.7}], "heat_capacity_weighted_anharmonic_linewidth_percent_of_frequency": 2.0, "cubic_forces_at_classical_thermal_displacements_percent_of_harmonic": 12, "four_phonon_percent_of_heat_carrying_phonons_scattering": 4, "tunnelling_percent_of_conductivity": 2}, "measured": ["Measured on HfO2 (phase not stated): thermal conductivity 1.1 W/(m K) (298 K).", "Measured on HfO2 (monoclinic, P21/c): thermal conductivity 1.14 W/(m K).", "Measured on HfO2 (phase not stated): thermal conductivity 1.7 W/(m K).", "Measured on HfO2 (phase not stated): thermal conductivity 1.14 W/(m K) (298 to 698 K).", "Measured on HfO2 (monoclinic, P21/c): thermal conductivity 1.67 W/(m K) (311 K).", "Measured on HfO2 (phase not stated): thermal conductivity 1.73 W/(m K) (ceramic)."], "structure": {"cell": {"a": 3.423, "b": 5.161, "c": 3.785}, "sites": [["Hf", "2a", 0, 0.238, 0], ["O", "2a", 0, 0.0554, 0.4931], ["O", "2a", 0, 0.569, 0.3456]], "relaxed_in": "r²SCAN", "starting_structure": "a calculated one from the Open Quantum Materials Database"}, "ground_state": {"method": "r²SCAN", "program": "dft", "energy_above_hull_meV_per_atom": 41, "magnetic_order": "none"}, "notes_on_the_results": {"notes": ["The conductivity would be 4% higher without four-phonon scattering, and 1% lower in the relaxation-time approximation.", "Our own correction for the longest sound waves, which phono3py's mesh samples poorly, gives 14% of the conductivity.", "The grains' walls are taken to scatter every phonon. The conductivity in grains includes 0.24 W/(m K) of tunnelling, which was calculated again with the walls' scattering added to the modes' widths. The values by axis within one grain include tunnelling.", "By the fitted force constants, the lowest optical mode at Γ is 117 cm⁻¹, moving the atoms mostly along a, with 98% of its kinetic energy on Hf; and the lowest mode of the waves that double the cell, at q = (0, 1/2, 0), is 73 cm⁻¹, moving the atoms mostly along a, with 94% of its kinetic energy on Hf. A mode can be low because its atoms are heavy, so these shares needn't show which atom is held most loosely.", "A separate calculation of its harmonic spectrum, by frozen waves, found no imaginary mode at its own wavevectors.", "The remaining notes are on the crystal's structure and ground state.", "The crystal lies 41 meV per atom above another structure of this formula, a measured one (COD 1528988) in space group P2_1/c."]}, "run_times": {"this_property": ["Drawing of randomly displaced supercells: 2 s on 4 vCPUs (AMD EPYC).", "r²SCAN single point, 248 runs: from 8 s (24 atoms, 2×2×2 k-mesh) to 33 s (30 atoms, 16 k-points) on 4 vCPUs (Intel Xeon), summing to 68 min.", "r²SCAN DFPT permittivity and Born charges with their ground state (6 atoms, 144 k-points, further k-points of its own for the field's response): 18 s on 4 vCPUs (Intel Xeon).", "phono3py and FourPhonon, phonon Boltzmann transport with three-phonon scattering and randomly sampled four-phonon processes, after a fit of force constants to given forces (6 atoms, 2,145 three-phonon q-points): 3.9 min on 16 vCPUs (Intel Xeon).", "Together these used 5.6 vCPU-hours."]}}